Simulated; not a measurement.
{"formula": "LiY2Ti2O5S2", "space_group": "Immm", "property": "Bader charges", "method": {"name": "r²SCAN, with Bader's analysis of the density", "program": "our DFT code", "known_error": "In our tests on over 100 crystals, our DFT code's and VASP's mean charges of an element differed by 0.01 e in the median, and by about 0.3 e at most, in perchlorates, where our DFT code's match a calculation with all the electrons."}, "notes": ["Sites are numbered by element in the order of the structure's list, and are given only where an element's atoms differ by 0.05 e or more.", "A Bader charge is not an oxidation state: in a salt it's usually smaller, and in an alloy it also counts how the atoms share the space.", "Our own script averages the atoms' charges, and gives any maximum of the density on a bond between two like atoms of a non-metal or metalloid to those atoms.", "Electrons between the atoms, as in an electride, count as an atom's unless the density has a maximum there.", "The remaining notes are on the crystal's structure and ground state.", "Without a U, r²SCAN can turn an insulating oxide or halide with moments into a metal."], "caution": "The crystal's structure or ground state is in some doubt; see the notes after the results.", "values": {"mean_charges_e": {"Li": 0.9, "Y": 2.13, "Ti": 2.15, "O": -1.35, "S": -1.34}, "charges_of_unlike_sites_e": {"O1": -1.32, "O2": -1.39, "O3": -1.34}, "mean_basin_volumes_Å3": {"Li": 3.4, "Y": 13.1, "Ti": 7.4, "O": 14.5, "S": 24.6}}, "structure": {"cell": {"a": 3.839, "b": 3.929, "c": 22.213}, "sites": [["Li", "2a", 0, 0, 0], ["Y", "4j", 0.5, 0, 0.1642], ["Ti", "4j", 0.5, 0, 0.415], ["O", "2d", 0.5, 0, 0.5], ["O", "4i", 0, 0, 0.0925], ["O", "4i", 0, 0, 0.3978], ["S", "4j", 0.5, 0, 0.2957]], "relaxed_in": "r²SCAN", "starting_structure": "a measured one from the Crystallography Open Database"}, "ground_state": {"method": "r²SCAN", "program": "our DFT code", "energy_above_hull_meV_per_atom": 46, "magnetic_order": "ferromagnetic", "kind_of_order_is_decided_in_this_method": false}, "notes_on_the_results": {"notes": ["The remaining notes are on the crystal's structure and ground state.", "The magnetic order is undecided, since the lowest states are too close to rank with confidence. DFT often gives a metal weak moments that the real one lacks, so this one's may not be real.", "The ground state's Fermi level lies about 0.8 eV above a gap of about 1.4 eV, with 1 electron between them for every 12 atoms."]}, "run_times": {"this_property": ["Our DFT code, r²SCAN single point with Bader charges (12 atoms, 800 k-points, spin-polarised): 36 s on 16 vCPUs (AMD EPYC)."]}}